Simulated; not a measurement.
{"formula": "BeBr2", "space_group": "Ibam", "property": "surface energy and band edges", "of": {"face": "(1 2 0)", "termination": "Br, with Be2Br2 at 1.70 Å beneath it as cut"}, "method": {"name": "r²SCAN+rVV10 on a slab, with HSE06 for the band edges that are marked so", "program": "dft", "known_error": "In our tests on ten faces, ionisation energies were on average 0.4 eV off in HSE06 and 0.8 in r²SCAN, and up to 1.1 and 1.7 too low (MgO), and seven faces' affinities 0.3 and 0.4 eV off on average, and up to 0.9 and 1.2; the surface energy is untested."}, "notes": ["Layers, chains or molecules can stay where the learned potential left them, with forces under the limit, so the outer atoms' moves are unsure.", "The cut isn't flat, but goes round some atoms.", "The cut breaks no bond between nearest neighbours.", "The slab is bare and stoichiometric. A learned potential (PET-OMat) chose its cut and starting positions, from which r²SCAN+rVV10 relaxed it, with its middle held. A reconstruction may have been missed.", "The remaining notes are on the crystal's structure and ground state.", "The gap of a halide in r²SCAN+rVV10 is typically 25 to 35% too narrow, by our tests."], "caution": "The crystal's structure or ground state is in some doubt; see the notes after the results.", "values": {"surface_energy_J_per_m2": 0.11, "ionisation_energy_eV": 7.3, "electron_affinity_eV": 1.46, "ionisation_energy_hse06_eV": 7.81, "electron_affinity_hse06_eV": 1.26, "gap_at_face_eV": 5.84, "tensile_surface_stress_averaged_over_directions_N_per_m": 0.0, "outer_atoms_move_out_from_slab_middle_A": {"Br": -0.01}}, "structure": {"cell": {"a": 5.492, "b": 10.362, "c": 5.52}, "sites": [["Be", "4a", 0, 0, 0.25], ["Br", "8j", 0.2185, 0.1162, 0]], "relaxed_in": "r²SCAN+rVV10", "starting_structure": "a measured one from the Crystallography Open Database", "slab": {"atoms": 54, "thickness_A": 17.0, "surface_cell": {"a": 5.52, "b": 15.1, "gamma": 90.0}}}, "ground_state": {"method": "r²SCAN+rVV10", "program": "dft", "energy_above_hull_meV_per_atom": 0, "magnetic_order": "none"}, "notes_on_the_results": {"notes": ["The remaining notes are on the crystal's structure and ground state.", "Learned potentials relaxed some other structures of this formula and put them higher, and DFT didn't calculate them, so one may still be lower."]}, "run_times": {"this_property": ["The learned potential PET-OMat, first guess at the structure, which DFT may not use (6 atoms): 7 s on 4 vCPUs (AMD EPYC).", "The learned potential PET-OMat, screening and relaxations of candidate slabs, 3 runs (at most 128 atoms): from 36 s to 70 s (both of those: 1 face) on 16 vCPUs (AMD EPYC), summing to 2.9 min.", "r²SCAN+rVV10 relaxation in a fixed cell, 6 runs (cell with vacuum): from 7 s (18 atoms, 9 k-points, 4 steps) to 91 s (36 atoms, 6 k-points, 4 steps) on 16 vCPUs (Intel Xeon), summing to 2.9 min.", "r²SCAN+rVV10 single point, 9 runs: from 11 s (6 atoms, 80 k-points) to 49 s (36 atoms, 3 k-points, cell with vacuum) on 4 vCPUs, summing to 3.9 min.", "r²SCAN+rVV10 single point, 3 runs (cell with vacuum): from 15 s (30 atoms, 16 k-points) to 62 s (54 atoms, 8 k-points) on 16 vCPUs (Intel Xeon), summing to 1.8 min.", "r²SCAN+rVV10 single point with band energies, 3 runs (cell with vacuum): from 30 s (24 atoms, 16 k-points, bands at 28 k-points) to 55 s (54 atoms, 8 k-points, bands at 18 k-points) on 16 vCPUs (Intel Xeon), summing to 2.1 min.", "r²SCAN+rVV10 single point with band energies, 2 runs (6 atoms, bands at 1 k-point): 9 s (32 k-points) and 9 s (48 k-points) on 4 vCPUs (AMD EPYC).", "HSE06 single point with band energies (6 atoms, 32 k-points, bands at 3 k-points): 6 s on 16 vCPUs (Intel Xeon).", "HSE06 single point, 3 runs (cell with vacuum): from 25 s (18 atoms, 9 k-points) to 86 s (36 atoms, 3 k-points) on 16 vCPUs (Intel Xeon), summing to 2.3 min.", "Together these used 3.5 vCPU-hours.", "These runs were for 3 cuts of its faces together."]}}